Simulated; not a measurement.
{"step": "Si–H + H₂S → Si–SH + H₂", "site": "a dangling bond on Si, backed by two O and one Si", "place": "0.9 Å into the amorphous SiO₂ from interface 1, Si(001) under SiO₂", "stack": "SiO₂ on Si(001) (model 2)", "series": ["a molecule that takes the H off one passivated site (at H134, a dangling bond on Si, backed by two O and one Si) in a stack of SiO₂ on Si(001) (model 2), by the molecule", "the step X–H + H₂S → X–SH + H₂ (X is the site's own atom), at the dangling bonds in a stack of SiO₂ on Si(001) (model 2)"], "model": "The clean cell has 257 atoms and is 12.2 × 12.2 Å in the plane. It repeats 18 Å of Si and 12 Å of amorphous SiO₂, with no vacuum. In the plane the Si has r²SCAN's lattice constant (a = 5.444 Å). The film is one small, fully bonded network of about 2.2 g/cm³, which stands in for the glass. The channel's atoms with one, two and three bonds to O number 5, 4 and 3 at interface 1, and 3, 4 and 5 at interface 2. The cell is one of 48 networks that were annealed by switching bonds under a model of springs, with six H atoms on chosen sorts of site. The learned potential PET-MAD relaxed the lowest, and r²SCAN chose among eight for a low energy, a clean gap, a small field in the channel and a usual density. The cell was aged until 47 anneals and pushes with PET-MAD proposed nothing that r²SCAN put 0.01 eV lower. r²SCAN then relaxed its atoms and its period. A real interface has many local structures, and this is only one.", "method": "Plane-wave PAW DFT in our DFT code, with waves that fade out about a cutoff of 510 eV and end at 561, the one k-point (¼, ¼, ¼) and 0.01 eV of Gaussian smearing. A model of springs sketched routes for this step, with its possible partners and the sides from which they meet. A learned potential followed those, and proposed 4 routes. The meta-GGA r²SCAN took a single point at each one's top, and relaxed the ends of each, with all atoms free in a fixed lattice. It ran a climbing-image nudged elastic band of five inner images on 2 of them, and the one with about the lowest top is given, with a preference for the named bonds and for low ends. The screened hybrid HSE06 then relaxed that route's ends and band again. The values in the double range-separated hybrid HISS are single points on HSE06's structures. The values in r²SCAN+rVV10 and the GGA RPBE are single points on r²SCAN's structures. The periodic images of each stage's fitted dipole are removed by this study's own model of layered dielectrics. Every functional's start, top and end were solved with a search for lower electronic states. This is one step at one site of one model, and another mechanism can be lower. The energies have no vibrations, tunnelling or temperature.", "known_errors": "Against 10 measured activation energies of H₂'s reaction with dangling bonds and of the H's loss, with zero-point terms, HSE06 was 0.35 eV off on average (16% of their size). That missed our marks, but beat predicting no change between like cases. The others' mean misses were: HISS 0.36 eV (17%), r²SCAN 0.39 eV (18%). At the Si and Ge of a channel, its barriers counted from H₂ in the gas were on average 0.33 eV too low (21%), and its energies to free an H atom 0.48 eV too high (18%). Some of the measured barriers count from H₂ dissolved in the oxide, which could move that first error by 0.1 eV (6%) either way. Those are all in Si, SiGe, SiC or SiO₂, and no other material's, passivant's or step's energy was checked. In 162 cases drawn at random, a wider search from another seed found a top over 0.1 eV lower in r²SCAN for 11, by up to 1.05 eV (65% of its barrier). In 124 cases, VASP's r²SCAN barrier on the same structures differed by 0.01 eV on average (0.9%).", "conventions": "The reaction energy is the end's less the start's. Each is this route's own local minimum, with the reactants or the products side by side, and their lowest form can lie well under it. Atoms keep their numbers in the clean stack, but for added ones and the site's own H, which follow those, and z runs across the layers. Each near atom is given in one periodic image, so a bond may cross the cell's edge. An IAO charge is an atom's charge in our DFT code's intrinsic atomic orbitals.", "bonds_in_HSE06": {"broken": ["Si133–H258", "S259–H261"], "formed": ["Si133–S259", "H258–H261"]}, "barrier_eV": {"HSE06": 1.74, "HISS": 1.97, "r²SCAN": 1.67, "r²SCAN+rVV10": 1.66, "RPBE": 1.56}, "reverse_barrier_eV": {"HSE06": 1.35, "HISS": 1.55, "r²SCAN": 1.31, "r²SCAN+rVV10": 1.31, "RPBE": 1.15}, "reaction_energy_eV": {"HSE06": 0.38, "HISS": 0.43, "r²SCAN": 0.37, "r²SCAN+rVV10": 0.36, "RPBE": 0.41}, "eV over the neutral passivated site alone and H₂S in the gas": {"start": {"HSE06": 0.24, "HISS": 0.16, "r²SCAN": -0.03, "r²SCAN+rVV10": -0.35, "RPBE": 0.74}, "top": {"HSE06": 1.98, "HISS": 2.13, "r²SCAN": 1.64, "r²SCAN+rVV10": 1.31, "RPBE": 2.3}, "end": {"HSE06": 0.62, "HISS": 0.59, "r²SCAN": 0.34, "r²SCAN+rVV10": 0.0, "RPBE": 1.14}}, "agreement_of_the_functionals": {"spread_of_the_barrier": "0.41 eV, or 24% of HSE06's barrier", "all_give_the_reaction_energy_one_sign": true}, "paths": {"HSE06": {"distance_along_it_angstrom": [0.0, 1.76, 3.22, 4.86, 6.29, 7.88, 9.9], "uncorrected_energy_eV": [0.0, 0.15, 0.01, 0.22, 0.55, 1.74, 0.38], "lengths_angstrom": {"Si133–H258": [1.47, 1.47, 1.47, 1.47, 1.47, 1.71, 2.61], "Si133–S259": [3.81, 3.75, 3.75, 3.52, 3.3, 2.45, 2.17], "H258–H261": [3.07, 2.64, 2.62, 2.33, 1.95, 1.13, 0.74], "S259–H261": [1.34, 1.33, 1.34, 1.34, 1.34, 1.53, 2.62]}}, "r²SCAN": {"distance_along_it_angstrom": [0.0, 1.53, 2.85, 4.57, 5.99, 7.06, 8.33], "uncorrected_energy_eV": [0.0, 0.17, 0.23, 0.65, 1.67, 0.53, 0.37], "lengths_angstrom": {"Si133–H258": [1.48, 1.48, 1.47, 1.48, 1.7, 2.43, 2.62], "Si133–S259": [3.84, 3.79, 3.58, 3.34, 2.49, 2.21, 2.18], "H258–H261": [3.1, 2.66, 2.37, 1.76, 1.12, 0.75, 0.74], "S259–H261": [1.34, 1.34, 1.34, 1.34, 1.54, 2.28, 2.62]}}}, "hydrogen's_vibrations_in_r²SCAN": {"moving_atoms_with_all_others_held": ["H258", "H261"], "harmonic_modes_per_cm": {"start": [311, 795, 849, 852, 2215, 2688], "top": ["967i", 831, 898, 1191, 1389, 1551], "end": [363, 452, 607, 677, 750, 4360]}, "zero_point_energy_to_add_eV": {"barrier": {"H": -0.115, "D": -0.081}, "reverse_barrier": {"H": -0.084, "D": -0.059}, "reaction_energy": {"H": -0.031, "D": -0.022}}}, "rates": {"about": "Estimates as (kT/h) exp(−barrier/kT), with any zero-point term above, and with no entropy or tunnelling. They are for atoms that already lie as at that end, so the supply of a reactant isn't in them. A barrier under 0.15 eV has none, nor has a path with no top between its ends, or an end that is held or that lies over a dip. The isotope ratio is from the harmonic partition functions of the modes above. An error of 0.1 eV is a factor of 18 at 125 °C, and of 6 at 400 °C.", "forward at 125 °C": {"log10_per_second": {"HSE06": -7.7, "HISS": -10.6, "r²SCAN": -6.8, "r²SCAN+rVV10": -6.6, "RPBE": -5.4}, "spread_in_decades": 5.2, "rate_over_that_with_D_for_every_moving_H": 3.3}, "forward at 400 °C": {"log10_per_second": {"HSE06": 1.0, "HISS": -0.7, "r²SCAN": 1.5, "r²SCAN+rVV10": 1.6, "RPBE": 2.3}, "spread_in_decades": 3.0, "rate_over_that_with_D_for_every_moving_H": 2.2}, "reverse at 125 °C": {"log10_per_second": {"HSE06": -3.1, "HISS": -5.6, "r²SCAN": -2.6, "r²SCAN+rVV10": -2.6, "RPBE": -0.6}, "spread_in_decades": 5.0, "rate_over_that_with_D_for_every_moving_H": 3.2}, "reverse at 400 °C": {"log10_per_second": {"HSE06": 3.7, "HISS": 2.2, "r²SCAN": 4.0, "r²SCAN+rVV10": 4.0, "RPBE": 5.2}, "spread_in_decades": 3.0, "rate_over_that_with_D_for_every_moving_H": 2.4}}, "electrons_in_HSE06": {"gap of Si, eV": 1.13, "start": {"iao_charges": {"H258": -0.15, "S259": -0.21, "H260": 0.11, "H261": 0.13, "Si133": 1.17}}, "top": {"iao_charges": {"H258": -0.22, "S259": -0.19, "H260": 0.14, "H261": 0.15, "Si133": 1.2}}, "end": {"iao_charges": {"H258": 0.0, "S259": -0.32, "H260": 0.12, "H261": 0.02, "Si133": 1.19}, "localised orbitals over the valence edge of Si": [{"eV": -2.14, "spin": "both", "filling": 1.0, "largest_shares": {"S259": 0.25}}, {"eV": -2.13, "spin": "both", "filling": 1.0, "largest_shares": {"S259": 0.26}}]}}, "ends_in_HSE06": {"start": [{"atom": "H258", "bonds_angstrom": {"Si133": 1.474}}, {"atom": "S259", "bonds_angstrom": {"H261": 1.337, "H260": 1.337}, "bond_angles_degrees": [92.7]}, {"atom": "H260", "bonds_angstrom": {"S259": 1.337}}, {"atom": "H261", "bonds_angstrom": {"S259": 1.337}}, {"atom": "Si133", "bonds_angstrom": {"H258": 1.474, "O234": 1.64, "O215": 1.648, "Si126": 2.447}, "bond_angles_degrees": [100.9, 105.1, 108.2, 108.6, 116.3, 116.5]}], "end": [{"atom": "H258", "bonds_angstrom": {"H261": 0.744}}, {"atom": "S259", "bonds_angstrom": {"H260": 1.346, "Si133": 2.168}, "bond_angles_degrees": [89.6]}, {"atom": "H260", "bonds_angstrom": {"S259": 1.346}}, {"atom": "H261", "bonds_angstrom": {"H258": 0.744}}, {"atom": "Si133", "bonds_angstrom": {"O234": 1.643, "O215": 1.646, "S259": 2.168, "Si126": 2.497}, "bond_angles_degrees": [103.8, 103.9, 108.9, 110.8, 113.9, 114.5]}]}, "near_atoms_in_HSE06_angstrom": {"start": {"H261": [1.26, -1.51, 2.29], "H258": [0.8, -0.09, -0.4], "S259": [2.45, -0.99, 1.96], "Si133": [1.05, -0.93, -1.58], "H260": [2.78, -2.05, 1.22], "O244": [0.85, 2.36, -0.67], "O234": [0.06, -2.23, -1.41], "O243": [-2.13, -2.06, 0.07], "Si146": [-0.22, 2.28, -1.89], "O233": [-2.99, 0.4, 0.29], "O220": [-1.69, 2.05, -1.26], "Si9": [-0.84, -2.98, -0.28], "Si162": [-2.57, 1.94, 0.08], "O215": [2.62, -1.45, -1.52], "Si126": [0.5, 0.63, -3.39], "Si1": [-3.28, -1.02, -0.42], "O246": [0.06, -3.39, 1.02], "O254": [-3.24, -0.83, -2.03], "O203": [0.04, -0.43, 4.13], "O211": [3.72, 0.85, -1.77], "Si153": [4.03, -0.67, -1.4], "O250": [1.94, 1.32, 3.94], "O225": [4.8, -0.66, 0.01], "Si127": [-3.03, -1.12, -3.64], "Si2": [1.08, -4.61, 1.39], "Si116": [-1.38, 0.24, -4.81], "O231": [-0.67, -2.95, 4.08], "O247": [2.01, -4.86, 0.07], "O216": [1.95, -4.21, 2.69], "Si144": [-0.24, -1.72, 5.05], "Si170": [5.99, -1.41, 0.81], "O207": [5.47, -2.93, 0.92], "O218": [4.52, -4.04, 3.1]}, "top, those over 0.1 Å from the start": {"H261": [0.0, 0.0, 0.0], "H258": [-0.45, -0.06, -1.03], "S259": [1.29, -0.14, 0.82], "Si133": [0.97, -0.9, -1.49], "H260": [1.03, -1.37, 1.29], "O234": [0.13, -2.29, -1.3], "O220": [-1.75, 2.2, -1.29], "O225": [4.71, -0.71, 0.03]}, "end, those over 0.1 Å from the start": {"H261": [-1.04, -0.12, -1.06], "H258": [-1.28, -0.16, -1.76], "S259": [1.1, -0.09, 0.45], "Si133": [1.18, -1.0, -1.52], "H260": [1.27, -1.3, 1.01], "O244": [0.78, 2.46, -0.65], "O234": [0.16, -2.29, -1.39], "O233": [-3.05, 0.44, 0.15], "O220": [-1.75, 2.26, -1.29], "O215": [2.72, -1.55, -1.64], "Si126": [0.54, 0.65, -3.28], "O254": [-3.43, -0.94, -2.06], "O216": [1.99, -4.11, 2.68]}}, "other_routes_in_r²SCAN": ["Its top lies 0.09 eV over the given one's."], "run_times": ["r²SCAN relaxation in our DFT code (257 atoms): 65 s on 16 vCPUs (AMD EPYC).", "r²SCAN single point with a search for lower states in our DFT code, 4 runs (257 to 260 atoms): 113 to 374 s each on 16 vCPUs (AMD EPYC, Intel Xeon, Intel Xeon 6975P-C).", "sketches of the reaction's routes from a model of springs: 4 s on 2 vCPUs (Intel Xeon).", "searches for saddles and their ends with a learned potential, and not DFT (260 atoms): 80 s on one shared H100.", "r²SCAN single point in our DFT code, 4 runs (260 atoms): 37 to 66 s each on 16 vCPUs (AMD EPYC, Intel Xeon).", "r²SCAN relaxation of a reaction's end in our DFT code, 8 runs (260 atoms): 104 to 222 s each on 16 vCPUs (AMD EPYC, Intel Xeon, Intel Xeon 6975P-C).", "r²SCAN elastic band in our DFT code, 2 runs (260 atoms): 1,763 to 2,175 s each on 16 vCPUs (AMD EPYC 9755, Intel Xeon 6975P-C).", "HSE06 relaxation in our DFT code (257 atoms): 22 s on one H200.", "HSE06 single point with a search for lower states in our DFT code (257 atoms): 37 s on one H200.", "HSE06 relaxation of a reaction's end in our DFT code, 2 runs (260 atoms): 186 to 235 s each on 16 vCPUs (AMD EPYC).", "HSE06 elastic band in our DFT code (260 atoms): 3,587 s on 32 vCPUs (AMD EPYC).", "HSE06 single point with a search for lower states in our DFT code, 3 runs (260 atoms): 580 to 719 s each on 32 vCPUs (AMD EPYC).", "HISS single point with a search for lower states in our DFT code, 3 runs (260 atoms): 627 to 1,722 s each on 32 vCPUs (AMD EPYC, Intel Xeon).", "HISS single point with a search for lower states in our DFT code (257 atoms): 46 s on one H200.", "RPBE single point with a search for lower states in our DFT code, 4 runs (257 to 260 atoms): 91 to 186 s each on 16 vCPUs (AMD EPYC, AMD EPYC 9755, Intel Xeon, Intel Xeon 6975P-C).", "r²SCAN+rVV10 single point with a search for lower states in our DFT code, 4 runs (257 to 260 atoms): 122 to 295 s each on 16 vCPUs (AMD EPYC, Intel Xeon, Intel Xeon 6975P-C).", "r²SCAN displacements of hydrogen in our DFT code, 3 runs (260 atoms): 410 to 528 s each on 16 vCPUs (AMD EPYC 9755, Intel Xeon, Intel Xeon 6975P-C)."]}